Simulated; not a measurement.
{"formula": "Ca3Ga3TaSi2O14", "space_group": "P321", "property": "Seebeck coefficient against doping and temperature", "of": {"carriers": "holes"}, "method": {"name": "Boltzmann equation at a constant relaxation time, on r²SCAN's bands with spin–orbit coupling", "program": "The DFT code and BoltzTraP2 26.3.1"}, "notes": ["BoltzTraP2 interpolated the bands from 71 k-points that symmetry leaves distinct, and misses further points near the edges by about 3 meV.", "Each mass is that of one parabolic band with as many holes and the same conductivity or Seebeck coefficient.", "The values without an axis are for grains of all orientations side by side.", "While one sign of carrier conducts, the coefficient depends on how the relaxation time changes with energy, and not on its length. The second set of values has scattering in proportion to the density of states, which in doped crystals missed measurements by more, nearly always falling short, and sometimes had the wrong sign.", "Doping only moves the Fermi level in the static crystal's bands, which is crude at 10²¹ per cm³. Phonon drag and polarons are left out, and whether the crystal can be so doped or so heated isn't calculated.", "The remaining notes are on the crystal's structure and ground state.", "In a wide-gap oxide of Ti, V, Nb, Ta, Mo or W, the gap in r²SCAN is typically 0 to 15% below the measured edge of absorption, by our tests."], "caution": "Some of these results are doubtful; see the notes after them.", "values": {"net_doping_per_cm3": [1e+18, 1e+19, 1e+20, 1e+21], "seebeck_coefficient_microvolt_per_K": {"300 K": [816, 618, 420, 222], "600 K": [858, 660, 461, 262], "900 K": [882, 684, 486, 286]}, "seebeck_coefficient_with_scattering_by_density_of_states_microvolt_per_K": {"300 K": [744, 546, 352, 180], "600 K": [840, 642, 444, 249], "900 K": [879, 680, 482, 284]}, "seebeck_coefficient_by_axis_microvolt_per_K": {"a": {"300 K": [786, 588, 390, 198], "600 K": [857, 659, 461, 264], "900 K": [890, 691, 493, 295]}, "c": {"300 K": [832, 633, 435, 233], "600 K": [859, 660, 462, 261], "900 K": [879, 681, 482, 282]}}, "conductivity_over_relaxation_time_1e18_per_ohm_m_s": {"300 K": [0.0033, 0.033, 0.33, 3.1], "600 K": [0.0023, 0.023, 0.23, 2.2], "900 K": [0.0018, 0.018, 0.18, 1.7]}, "conductivity_over_relaxation_time_by_axis_1e18_per_ohm_m_s": {"a": {"300 K": [0.0017, 0.017, 0.17, 1.5], "600 K": [0.0011, 0.011, 0.11, 1.0], "900 K": [0.00083, 0.0083, 0.083, 0.8]}, "c": {"300 K": [0.0066, 0.066, 0.66, 6.5], "600 K": [0.0049, 0.049, 0.49, 4.7], "900 K": [0.0037, 0.037, 0.37, 3.6]}}, "fermi_level_below_the_valence_band_top_eV": {"300 K": [-0.18, -0.12, -0.06, 0.0], "600 K": [-0.42, -0.3, -0.18, -0.06], "900 K": [-0.67, -0.49, -0.32, -0.13]}, "conductivity_mass_in_electron_masses": {"300 K": [8.5, 8.5, 8.6, 9.0], "600 K": [12, 12, 12, 13], "900 K": [16, 16, 16, 16]}, "seebeck_mass_in_electron_masses": {"300 K": [12, 12, 12, 12], "600 K": [8.4, 8.4, 8.4, 8.1], "900 K": [6.8, 6.8, 6.8, 6.5]}, "highest_power_factor_over_relaxation_time_1e10_W_per_m_K2_s": {"300 K": 15, "600 K": 15, "900 K": 14}, "doping_at_that_power_factor_per_cm3": {"300 K": 1e+21, "600 K": 1e+21, "900 K": 1e+21}, "seebeck_coefficient_at_that_power_factor_microvolt_per_K": {"300 K": 222, "600 K": 262, "900 K": 286}, "gap_of_these_bands_eV": 4.74}, "structure": {"cell": {"a": 8.105, "c": 4.978}, "sites": [["Ca", "3e", 0.4235, 0, 0], ["Ga", "3f", 0.7448, 0, 0.5], ["Ta", "1a", 0, 0, 0], ["Si", "2d", "1/3", "2/3", 0.5511], ["O", "2d", "1/3", "2/3", 0.2304], ["O", "6g", 0.0846, 0.2252, 0.2361], ["O", "6g", 0.1554, 0.679, 0.6903]], "relaxed_in": "r²SCAN", "starting_structure": "a measured one from the Crystallography Open Database"}, "ground_state": {"method": "r²SCAN", "program": "dft", "energy_above_hull_meV_per_atom": 4, "magnetic_order": "none"}, "notes_on_the_results": {"notes": ["The holes are so heavy that they may hop rather than move in bands, which the calculation assumes.", "The bands have a gap of 4.74 eV, against a gap of 4.76 eV without spin–orbit coupling.", "Within 0.3 eV of their top, the valence bands have maxima at a point near k = (0, 0, 0.32) (2 valleys, with one spin), at L (one valley, with one spin, 0.01 eV lower), at A (one valley, 0.03 eV lower), at M (one valley, 0.04 eV lower) and further off at other points. Here k is in the reciprocal axes of the conventional cell. Valleys with a barrier of under 15 meV between them count as one. Where the coupling parts the spins, a valley that is named for a point may lie beside it.", "The highest power factor is sought among the dopings of 10¹⁷ to 10²¹ per cm³ that give the coefficient the carriers' own sign, and leave the Fermi level within 0.5 eV of the gap. At 300, 600 and 900 K it is still rising at one of those limits."], "on_the_method": {"known_error": "In our only tests with gaps over 1 eV in r²SCAN, on three oxides and TiCoSb, whose gaps reach 2.2 eV, it fell short of all 14 measured coefficients, typically by a third."}}, "run_times": {"this_property": ["r²SCAN+SOC single point with band energies, 3 runs (23 atoms, 36 k-points): from 37 s (bands at 18 k-points) to 92 s (bands at 66 k-points) on 16 vCPUs (AMD EPYC), summing to 3.2 min.", "BoltzTraP2, band interpolation and Boltzmann transport (23 atoms, 38 bands, 71 irreducible k-points): 10 s on 4 vCPUs (AMD EPYC).", "BoltzTraP2, band interpolation and search for valleys (23 atoms, 38 bands, 71 irreducible k-points): 4 s on 4 vCPUs (AMD EPYC).", "Together these used 52 vCPU-minutes."]}}